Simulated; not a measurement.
{"formula": "ScB2C2", "space_group": "Pbam", "property": "electric field gradients and quadrupole couplings", "method": {"name": "r²SCAN", "program": "dft", "known_error": "In our tests on 74 crystals, 83 quadrupole couplings of various elements lay typically 10% from the measured ones, and within 25% four times in five, though small ones can be far off."}, "notes": ["The gradients are for atoms at rest. Vzz is the tensor's principal value of largest size. A coupling is the size of eQVzz/h, for the isotope's tabulated quadrupole moment Q (Stone, IAEA, INDC(NDS)-0833, 2021). A site's number counts its element's sites in the structure's order."], "caution": "Some of these results are doubtful; see the notes after them.", "structure": {"cell": {"a": 5.267, "b": 10.172, "c": 3.444}, "sites": [["Sc", "4g", 0.1385, 0.1483, 0], ["B", "4h", 0.013, 0.6888, 0.5], ["B", "4h", 0.1439, 0.9646, 0.5], ["C", "4h", 0.1073, 0.5447, 0.5], ["C", "4h", 0.2026, 0.8092, 0.5]], "relaxed_in": "r²SCAN", "starting_structure": "a calculated one from the Materials Project"}, "values": {"sites": {"Sc": {"Vzz_1e21_V_per_m2": 1.28, "asymmetry": 0.88, "isotope": "45Sc", "quadrupole_coupling_size_MHz": 6.8, "highest_NQR_line_MHz": 1.34}, "B1": {"Vzz_1e21_V_per_m2": 1.33, "asymmetry": 0.62, "Vzz_axis": "along c", "isotope": "11B", "quadrupole_coupling_size_MHz": 1.31, "highest_NQR_line_MHz": 0.693}, "B2": {"Vzz_1e21_V_per_m2": 1.49, "asymmetry": 0.65, "Vzz_axis": "along c", "isotope": "11B", "quadrupole_coupling_size_MHz": 1.46, "highest_NQR_line_MHz": 0.782}, "C1": {"Vzz_1e21_V_per_m2": 2.35, "asymmetry": 0.9}, "C2": {"Vzz_1e21_V_per_m2": 1.72, "asymmetry": 0.74}}}, "ground_state": {"method": "r²SCAN", "program": "dft", "energy_above_hull_meV_per_atom": 4, "magnetic_order": "none"}, "notes_on_the_results": {"notes": ["By Löwdin's projections, B1's p orbital along the axis of Vzz holds 0.82 electrons, and the two across it 0.81 each on average; B2's p orbital along the axis of Vzz holds 0.82 electrons, and the two across it 0.85 each on average. These counts move charge from anions to cations, so they compare only between sites with like neighbours, and to about 0.03 electron. So small an imbalance says little about the gradient.", "At Sc, C1 and C2, a coarser mesh of k-points may change the gradient by up to a quarter, or by 0.04 × 10²¹ V/m² where it is small.", "Where the asymmetry is near 1, Vzz's sign and axis say little."]}, "run_times": {"this_property": ["r²SCAN single point with electric field gradients, 2 runs (20 atoms): 7 s (480 k-points) and 20 s (1,008 k-points) on 16 vCPUs (Intel Xeon).", "r²SCAN single point (20 atoms, 480 k-points): 11 s on 16 vCPUs (Intel Xeon).", "Together these used 10 vCPU-minutes."]}}